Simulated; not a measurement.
{"formula": "FeNiPt6", "space_group": "P4/mmm", "property": "band gap", "method": {"name": "HSE06, without phonons or spin–orbit coupling", "program": "dft", "known_error": "In our tests HSE06 closed several narrow gaps, of up to 0.3 eV, and an optical one of 0.75 eV. A zero can also be false where the real crystal has a lower symmetry."}, "notes": ["The remaining notes are on the crystal's structure and ground state.", "r²SCAN puts the magnetic metals Cr, Fe and Co too low in energy beside many of their compounds, so one that has been made can seem unstable, most of all where that element is among its competing phases.", "r²SCAN can give a metal moments that are too large, or that the real one lacks, and can choose the wrong order."], "structure": {"cell": {"a": 3.873, "c": 7.717}, "sites": [["Fe", "1a", 0, 0, 0], ["Ni", "1b", 0, 0, 0.5], ["Pt", "1c", 0.5, 0.5, 0], ["Pt", "1d", 0.5, 0.5, 0.5], ["Pt", "4i", 0, 0.5, 0.2491]], "relaxed_in": "r²SCAN", "starting_structure": "a calculated one from the Materials Project"}, "values": {"band_gap_eV": 0.0}, "ground_state": {"method": "r²SCAN", "program": "dft", "energy_above_hull_meV_per_atom": 17, "band_gap_eV": 0.0, "band_gap_with_spin_orbit_eV": 0.0, "magnetic_order": "ferromagnetic"}, "notes_on_the_results": {"notes": ["Neither spin has a gap at the Fermi level in HSE06."]}, "run_times": {"this_property": ["HSE06 single point with band energies (8 atoms, 128 k-points, bands at 6 k-points, spin-polarised): 51 s on 16 vCPUs (AMD EPYC).", "HSE06 single point (8 atoms, 128 k-points, spin-polarised): 22 s on 16 vCPUs (AMD EPYC).", "Together these used 19 vCPU-minutes."]}}